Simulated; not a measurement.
{"formula": "CaFe4O6", "space_group": "Cmcm", "property": "altermagnetism and spin splitting", "method": {"name": "r²SCAN+U (U = 2.5 eV on Fe)", "program": "dft", "known_error": "Its classing of a given order agreed with a second analysis for all 137 antiferromagnets in our tests, so it is as sure as the calculated order and structure."}, "notes": ["These values belong to the calculated collinear order, which may well not be the real one, and another order would have others.", "The remaining notes are on the crystal's structure and ground state.", "In our tests on oxides, the gap in r²SCAN with a U missed measured ones by 0.5 eV on average, and was about as often too wide as too narrow.", "r²SCAN+U can choose the wrong magnetic order, or give one to a crystal that really has none."], "caution": "The crystal's structure or ground state is in some doubt; see the notes after the results.", "values": {"is_altermagnet": false, "largest_spin_moment_within_a_sphere_μB": 3.87, "best_other_order_less_best_altermagnet_meV_per_magnetic_atom": -33}, "structure": {"cell": {"a": 3.057, "b": 10.132, "c": 15.068}, "sites": [["Ca", "4c", 0, 0.1631, 0.25], ["Fe", "8f", 0, 0.0905, 0.633], ["Fe", "8f", 0, 0.3609, 0.5439], ["O", "4a", 0, 0, 0], ["O", "4c", 0, 0.8326, 0.25], ["O", "8f", 0, 0.2888, 0.085], ["O", "8f", 0, 0.459, 0.657]], "relaxed_in": "r²SCAN+U (U = 2.5 eV on Fe)", "starting_structure": "a measured one from the Crystallography Open Database"}, "ground_state": {"method": "r²SCAN+U", "program": "dft", "energy_above_hull_meV_per_atom": 22, "magnetic_order": "antiferromagnetic"}, "notes_on_the_results": {"notes": ["In the calculated order, spins are opposed in half of the Fe2–Fe2 pairs at 3.02 Å and in none of the Fe1–Fe2 pairs at 3.05 Å. An element's sites are numbered as they come in the structure. The real crystal's pattern can be another.", "It isn't an altermagnet, since a translation takes one spin's atoms to the other's, which makes the two spins' bands the same at every k-point. Of the orders that were searched, the best altermagnet lies 33 meV per Fe higher. That compares the best order of each sort on the structure and k-points of the search's rougher runs, and so leaves out what each gains by relaxing.", "The remaining notes are on the crystal's structure and ground state.", "The lowest calculated mixture of competing phases rests on the fitted energy of Fe, with which that metal's compounds are usually off by 0.1 eV for each of its atoms, and seldom by over 0.3. Alloys and other metal-rich compounds of Fe are left out in r²SCAN+U, and one of them might lower the mixture.", "In its magnetic order, a distortion shifts atoms by up to 0.02 Å, which is averaged out in the structure that is given."]}}